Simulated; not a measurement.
{"series": "Ge adatoms on faces of Ag", "what_changes": "the face", "about": "These values are gathered from the members' own records, and the series may have further members that aren't given here. A pair of members is compared in the methods that have both. The methods disagree on it if two put it in opposite orders, each by more than any stated margin, and it's otherwise too close to tell if one is within that margin. Signs are counted likewise. A percentage is null where the mean size is within the margin. Agreement between methods doesn't show that they're right.", "quantities": [{"quantity": "barrier for hopping, in the easiest direction, in eV", "methods_and_checks": ["Plane-wave PAW in the DFT code. Sites and paths were searched on a learned potential that was corrected to each member's first method, and were converged in every semilocal one, while any hybrid's values are single points. A barrier for hopping is the highest saddle on the lowest route that was found from the adatom's lowest site to a copy of it, less that site's energy. On flat faces, mostly of metals, r²SCAN+rVV10's barriers have a median error of 26% against 87 measurements, which misses our mark of 20%."], "members": [{"member": "Ag(100)", "r²SCAN+rVV10": 0.77, "PBEsol": 0.788, "RPBE": 0.664}, {"member": "Ag(110)", "r²SCAN+rVV10": 0.284, "PBEsol": 0.298, "RPBE": 0.232}, {"member": "Ag(111)", "r²SCAN+rVV10": 0.078, "PBEsol": 0.09, "RPBE": 0.055}], "agreement": {"margin": 0.02, "all methods": {"on_each_member's_sign": {"agree": 3, "disagree": 0}, "on_each_pair's_order": {"agree": 3, "disagree": 0}}, "PBEsol against r²SCAN+rVV10": {"on_each_member's_sign": {"agree": 3, "disagree": 0}, "on_each_pair's_order": {"agree": 3, "disagree": 0}, "mean_difference": 0.0147, "mean_absolute_difference_as_percent_of_the_mean_size": 3.9, "mean_absolute_difference_in_changes_between_members_as_percent_of_their_mean_size": 0.9}, "RPBE against r²SCAN+rVV10": {"on_each_member's_sign": {"agree": 3, "disagree": 0}, "on_each_pair's_order": {"agree": 3, "disagree": 0}, "mean_difference": -0.0603, "mean_absolute_difference_as_percent_of_the_mean_size": 16.0, "mean_absolute_difference_in_changes_between_members_as_percent_of_their_mean_size": 12.0}}}, {"quantity": "barrier for exchange with a surface atom, in eV", "methods_and_checks": ["Plane-wave PAW in the DFT code. Sites and paths were searched on a learned potential that was corrected to each member's first method, and were converged in every semilocal one, while any hybrid's values are single points. In an exchange the adatom takes a surface atom's place, and that atom becomes the adatom. On flat faces, mostly of metals, r²SCAN+rVV10's barriers have a median error of 26% against 87 measurements, which misses our mark of 20%."], "members": [{"member": "Ag(100)", "r²SCAN+rVV10": 0.571, "PBEsol": 0.599, "RPBE": 0.412}, {"member": "Ag(110)", "r²SCAN+rVV10": 0.317, "PBEsol": 0.345, "RPBE": 0.25}, {"member": "Ag(111)", "r²SCAN+rVV10": 0.756, "PBEsol": 0.816, "RPBE": 0.472}], "agreement": {"margin": 0.02, "all methods": {"on_each_member's_sign": {"agree": 3, "disagree": 0}, "on_each_pair's_order": {"agree": 3, "disagree": 0}}, "PBEsol against r²SCAN+rVV10": {"on_each_member's_sign": {"agree": 3, "disagree": 0}, "on_each_pair's_order": {"agree": 3, "disagree": 0}, "mean_difference": 0.0387, "mean_absolute_difference_as_percent_of_the_mean_size": 7.1, "mean_absolute_difference_in_changes_between_members_as_percent_of_their_mean_size": 7.3}, "RPBE against r²SCAN+rVV10": {"on_each_member's_sign": {"agree": 3, "disagree": 0}, "on_each_pair's_order": {"agree": 3, "disagree": 0}, "mean_difference": -0.17, "mean_absolute_difference_as_percent_of_the_mean_size": 31.0, "mean_absolute_difference_in_changes_between_members_as_percent_of_their_mean_size": 49.4}}}, {"quantity": "adsorption energy, in eV", "methods_and_checks": ["Plane-wave PAW in the DFT code. Sites and paths were searched on a learned potential that was corrected to each member's first method, and were converged in every semilocal one, while any hybrid's values are single points. An adsorption energy is from the clean slab and the free atom, and is negative where the atom binds. Against 26 measured adsorption energies of metal atoms, nearly all on metals, r²SCAN+rVV10's median error is 26% (0.53 eV; always guessing the measured median gives 15%), and it binds too strongly in 21. That misses our mark of 10%."], "members": [{"member": "Ag(100)", "r²SCAN+rVV10": -3.721, "PBEsol": -3.996, "RPBE": -3.01}, {"member": "Ag(110)", "r²SCAN+rVV10": -3.945, "PBEsol": -4.212, "RPBE": -3.114}, {"member": "Ag(111)", "r²SCAN+rVV10": -3.025, "PBEsol": -3.325, "RPBE": -2.376}], "agreement": {"margin": 0.02, "all methods": {"on_each_member's_sign": {"agree": 3, "disagree": 0}, "on_each_pair's_order": {"agree": 3, "disagree": 0}}, "PBEsol against r²SCAN+rVV10": {"on_each_member's_sign": {"agree": 3, "disagree": 0}, "on_each_pair's_order": {"agree": 3, "disagree": 0}, "mean_difference": -0.281, "mean_absolute_difference_as_percent_of_the_mean_size": 7.9, "mean_absolute_difference_in_changes_between_members_as_percent_of_their_mean_size": 3.6}, "RPBE against r²SCAN+rVV10": {"on_each_member's_sign": {"agree": 3, "disagree": 0}, "on_each_pair's_order": {"agree": 3, "disagree": 0}, "mean_difference": 0.73, "mean_absolute_difference_as_percent_of_the_mean_size": 20.5, "mean_absolute_difference_in_changes_between_members_as_percent_of_their_mean_size": 19.8}}}]}